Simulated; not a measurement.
{"formula": "MoO2F2", "space_group": "Pmc2_1", "property": "Raman spectrum", "method": {"name": "harmonic modes at Γ, from force constants by displacements in r²SCAN+rVV10, and Born charges and Raman tensors by perturbation theory in r²SCAN, with Placzek's formula for a powder's areas at 532 nm and 300 K, off resonance", "program": "The DFT code, with our own scripts for the modes, their symmetries and their areas", "known_error": "In our tests on 40 insulators, half of 110 measured Raman lines were met within 1.4%, and nine in ten within 7%; the line of largest area was the one that is measured strongest in 8 of 10 crystals (whose spectra we took from memory), and no efficiency was set against a measured one."}, "notes": ["Strongest means of largest area. Widths aren't calculated, and a narrow line may stand taller.", "A mode whose frequency is imaginary or zero has no Raman strength.", "Only a few kinds of bond are examined in naming a mode's motion, so it may also stretch others.", "Polar modes are given at their transverse frequencies, with only the Raman area that is scattered within about 15 cm⁻¹ of those. Their longitudinal and oblique waves scatter at other frequencies, and are left out of the lines, the total and the shares.", "A negative frequency is an imaginary one.", "Stability away from Γ wasn't calculated.", "The remaining notes are on the crystal's structure and ground state.", "In a wide-gap oxide of Ti, V, Nb, Ta, Mo or W, the gap in r²SCAN+rVV10 is typically 0 to 15% below the measured edge of absorption, by our tests."], "caution": "Some of these results are doubtful; see the notes after them.", "values": {"lines_allowed_by_symmetry": 27, "strongest_line_cm-1": 893, "strongest_line_percent_of_area": 44, "strongest_line_efficiency_1e-9_per_cm_per_sr": 600, "total_efficiency_1e-9_per_cm_per_sr": 1400, "lines": [{"frequency_cm-1": -20, "symmetry": "A2", "area_percent_of_strongest": null, "kinetic_energy_and_motion": "F 67%, O 30%"}, {"frequency_cm-1": 77, "symmetry": "A1", "area_percent_of_strongest": "<1", "kinetic_energy_and_motion": "Mo 51%, F 38%"}, {"frequency_cm-1": 89, "symmetry": "A2", "area_percent_of_strongest": "<1", "kinetic_energy_and_motion": "Mo 58%, F 26%, O 16%"}, {"frequency_cm-1": 176, "symmetry": "B2", "area_percent_of_strongest": "<1", "kinetic_energy_and_motion": "F 76%, O 18%"}, {"frequency_cm-1": 184, "symmetry": "A1", "area_percent_of_strongest": 1, "kinetic_energy_and_motion": "O 48%, F 45%"}, {"frequency_cm-1": 198, "symmetry": "B1", "area_percent_of_strongest": "<1", "kinetic_energy_and_motion": "F 98%"}, {"frequency_cm-1": 200, "symmetry": "A2", "area_percent_of_strongest": 2, "kinetic_energy_and_motion": "F 99%"}, {"frequency_cm-1": 202, "symmetry": "B2", "area_percent_of_strongest": "<1", "kinetic_energy_and_motion": "F 37%, O 35%, Mo 28%"}, {"frequency_cm-1": 206, "symmetry": "B1", "area_percent_of_strongest": 2, "kinetic_energy_and_motion": "F 99%"}, {"frequency_cm-1": 233, "symmetry": "B2", "area_percent_of_strongest": 3, "kinetic_energy_and_motion": "F 49%, O 31%, Mo 21%"}, {"frequency_cm-1": 247, "symmetry": "A1", "area_percent_of_strongest": 12, "kinetic_energy_and_motion": "F 69%, Mo 25%"}, {"frequency_cm-1": 281, "symmetry": "B1", "area_percent_of_strongest": 2, "kinetic_energy_and_motion": "O 98%"}, {"frequency_cm-1": 285, "symmetry": "A1", "area_percent_of_strongest": 4, "kinetic_energy_and_motion": "O 52%, F 26%, Mo 22%"}, {"frequency_cm-1": 321, "symmetry": "B2", "area_percent_of_strongest": "<1", "kinetic_energy_and_motion": "O 57%, Mo 28%"}, {"frequency_cm-1": 327, "symmetry": "A2", "area_percent_of_strongest": 2, "kinetic_energy_and_motion": "O 82%"}, {"frequency_cm-1": 354, "symmetry": "A1", "area_percent_of_strongest": 7, "kinetic_energy_and_motion": "O 85%"}, {"frequency_cm-1": 374, "symmetry": "B2", "area_percent_of_strongest": 5, "kinetic_energy_and_motion": "O 62%, Mo 31%"}, {"frequency_cm-1": 377, "symmetry": "B1", "area_percent_of_strongest": 2, "kinetic_energy_and_motion": "O 80%"}, {"frequency_cm-1": 378, "symmetry": "A2", "area_percent_of_strongest": "<1", "kinetic_energy_and_motion": "O 71%, F 27%"}, {"frequency_cm-1": 673, "symmetry": "B2", "area_percent_of_strongest": 2, "kinetic_energy_and_motion": "F 92%"}, {"frequency_cm-1": 674, "symmetry": "A1", "area_percent_of_strongest": 5, "kinetic_energy_and_motion": "F 96%"}, {"frequency_cm-1": 694, "symmetry": "A2", "area_percent_of_strongest": "<1", "kinetic_energy_and_motion": "F 73%, Mo 27%"}, {"frequency_cm-1": 705, "symmetry": "B1", "area_percent_of_strongest": 1, "kinetic_energy_and_motion": "F 71%, Mo 28%"}, {"frequency_cm-1": 799, "symmetry": "A1", "area_percent_of_strongest": 53, "kinetic_energy_and_motion": "O 87%; stretches Mo–O"}, {"frequency_cm-1": 863, "symmetry": "B2", "area_percent_of_strongest": 22, "kinetic_energy_and_motion": "O 88%; stretches Mo–O"}, {"frequency_cm-1": 893, "symmetry": "A1", "area_percent_of_strongest": 100, "kinetic_energy_and_motion": "O 91%; stretches Mo–O"}, {"frequency_cm-1": 1030, "symmetry": "B2", "area_percent_of_strongest": "<1", "kinetic_energy_and_motion": "O 90%; stretches Mo–O"}], "optical_modes_by_where_symmetry_allows_them": {"Raman": "6A2", "Raman and infrared": "8A1 + 5B1 + 8B2"}, "mean_electronic_permittivity": 2.55}, "structure": {"cell": {"a": 6.38, "b": 3.944, "c": 7.793}, "sites": [["Mo", "2a", 0, 0.0614, 0], ["O", "2a", 0, 0.0063, 0.219], ["O", "2a", 0, 0.4935, 0.9765], ["F", "4c", 0.278, 0.0289, 0.4558]], "relaxed_in": "r²SCAN+rVV10", "starting_structure": "a calculated one from the Alexandria database"}, "ground_state": {"method": "r²SCAN+rVV10", "program": "dft", "energy_above_hull_meV_per_atom": 61, "magnetic_order": "none"}, "notes_on_the_results": {"notes": ["In the vibration at 893 cm⁻¹, with the largest move of an atom taken as 0.1 Å, the first-order changes of length include +0.09 to +0.11 Å for Mo–O (1.71 to 1.72 Å long).", "For the three strongest lines, the sites with at least 15% of the kinetic energy are: O2 (55%) and O1 (36%) in the A1 line at 893 cm⁻¹; O1 (53%) and O2 (34%) in the A1 line at 799 cm⁻¹; O2 (87%) in the B2 line at 863 cm⁻¹. An element's sites are numbered in the structure's order.", "The lowest frequency is too near zero to tell whether the crystal would distort, since for such a vibration a real one under 30 cm⁻¹ can't be told from an imaginary one.", "The remaining notes are on the crystal's structure and ground state.", "The crystal lies 61 meV per atom above another structure of this formula, one from Alexandria in space group Cmcm."]}, "run_times": {"this_property": ["r²SCAN+rVV10 finite-difference Γ-point phonons with their ground state (10 atoms, 54 k-points): 50 s on 16 vCPUs (Intel Xeon).", "r²SCAN DFPT permittivity and Born charges with their ground state (10 atoms, 54 k-points, further k-points of its own for the field's response): 13 s on 16 vCPUs (AMD EPYC).", "r²SCAN DFPT Raman tensors and χ⁽²⁾ with their ground state (10 atoms, 24 k-points, 160-point k-mesh for the density and further k-points of its own for the field's response): 2.7 min on 16 vCPUs (Intel Xeon).", "Together these used 59 vCPU-minutes."]}}